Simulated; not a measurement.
{"formula": "Zn4Si2O7(OH)2·H2O", "space_group": "Imm2", "property": "refractive index and optical absorption", "method": {"name": "r²SCAN by independent particles, moved to HSE06's gap, without excitons, local fields, phonons or spin–orbit coupling", "program": "dft", "known_error": "In our tests on 54 crystals with direct gaps over 1.2 eV, it missed the refractive index measured below the gap by 3% on average, while Abbe numbers were about a quarter too high, and absorption near the edge was often only half the measured."}, "notes": ["The remaining notes are on the crystal's structure and ground state.", "The gap in r²SCAN is typically 20 to 30% too narrow, by our tests."], "structure": {"cell": {"a": 8.423, "b": 10.719, "c": 5.089}, "sites": [["Zn", "8e", 0.2029, 0.1623, 0], ["H", "4c", 0.3778, 0, 0.1736], ["H", "4c", 0.411, 0, 0.6481], ["Si", "4d", 0, 0.1465, 0.507], ["O", "2a", 0, 0, 0.5937], ["O", "2b", 0, 0.5, 0.027], ["O", "4c", 0.3041, 0, 0.0277], ["O", "4d", 0, 0.165, 0.1911], ["O", "8e", 0.16, 0.2061, 0.6343]], "relaxed_in": "r²SCAN", "starting_structure": "a calculated one from the Materials Project"}, "values": {"refractive_index_at_long_wavelengths": 1.59, "electronic_permittivity": 2.52, "refractive_index_at_589_nm": 1.6, "refractive_index_at_589_nm_by_polarisation": {"along a": 1.6, "along b": 1.59, "along c": 1.62}, "birefringence_at_long_wavelengths": 0.024, "birefringence_at_589_nm": 0.024, "abbe_number": 59, "onset_of_direct_absorption_at_1_per_μm_eV": 5.5, "onset_above_band_gap_eV": 0.27, "onset_of_direct_absorption_at_10_per_μm_eV": 6.49, "direct_absorption_at_589_nm_per_μm": 0, "efficiency_of_an_ideal_solar_cell_0.5_μm_thick_by_direct_absorption_percent": 0.0}, "measured": ["Measured: refractive index 1.6 (hemimorphite).", "Measured: refractive index 1.62 (hemimorphite, at 589 nm).", "Measured: refractive index 1.62 (hemimorphite, at 589 nm, single value).", "Measured: size of the birefringence 0.022 (hemimorphite, single crystal, n_gamma minus n_alpha, natural mineral).", "Measured: size of the birefringence 0.022 (hemimorphite, at 589 nm, gamma minus alpha)."], "ground_state": {"method": "r²SCAN", "program": "dft", "energy_above_hull_meV_per_atom": 14, "magnetic_order": "none"}, "notes_on_the_results": {"notes": ["Every transition is moved up by 1.42 eV, which makes the least direct gap 5.46 eV, as in HSE06. The band gap in HSE06 is 5.23 eV, and without phonons nothing is absorbed between the two.", "The transition across r²SCAN's least direct gap, at Γ, is weak: its Kane energy 2|p|²/m is 0.98 eV, as a mean over polarisations (2.9 along a, 0.00 along b and 0.00 along c). The first transition at that point whose mean Kane energy is 1 eV or more lies 0.05 eV higher.", "The polarisations' onsets lie close together: their spread, from where one reaches 1 per μm to where all do, is 0.05 eV.", "The onsets share the error of HSE06's gap. In our tests on crystals other than halides to which it gave 4 to 6 eV, HSE06 missed 14 measured band gaps by 0.4 eV on average, nearly always too narrow, and 28 edges of absorption by as much, either way.", "The remaining notes are on the crystal's structure and ground state.", "The crystal's relaxation began in space group Pnn2 with 40 atoms in the primitive cell, and ended within 0.03 Å of the higher symmetry of space group Imm2."]}, "run_times": {"this_property": ["HSE06 single point with band energies (20 atoms, 32 k-points, bands at 2 k-points): 24 s on 16 vCPUs (AMD EPYC).", "r²SCAN single point with independent-particle optics (20 atoms, 80 k-points, 20-point k-mesh for the optics, 114 bands, k·p interpolation between the k-points): 40 s on 4 vCPUs (AMD EPYC).", "r²SCAN single point with independent-particle optics (20 atoms, 80 k-points, 1 k-point for the optics, 33 empty bands): 22 s on 4 vCPUs (AMD EPYC).", "Together these used 11 vCPU-minutes."]}}